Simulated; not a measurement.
{"formula": "Cs2InTiCl6", "space_group": "Immm", "property": "refractive index and optical absorption", "method": {"name": "r²SCAN+U+rVV10 by independent particles, moved to HSE06's gap, without excitons, local fields, phonons or spin–orbit coupling", "program": "dft", "known_error": "We have no test on magnets, and in our tests on 54 other crystals with direct gaps over 1.2 eV, it missed the refractive index measured below the gap by 3% on average."}, "notes": ["In a magnet one shift for all transitions is crude, and those within an ion's own shell, which colour many such crystals, are missing.", "Spin–orbit coupling, which is left out, may change the gap and this spectrum.", "HSE06 can hold up moments and open a false gap in a compound that is really a metal, as many with one d electron or a mixed valence are.", "The onsets share the error of HSE06's gap. In our tests on 44 magnetic insulators of 3d metals, HSE06 missed the measured gap, mostly an edge of absorption, by 0.7 eV on average, and was usually too wide.", "The remaining notes are on the crystal's structure and ground state.", "In our tests on five chlorides and bromides, the gap in r²SCAN with a U was up to 1.5 eV too narrow.", "r²SCAN+U+rVV10 can choose the wrong magnetic order, or give one to a crystal that really has none.", "A U can give moments to a compound with one d electron that really has none, as it does the metal SrVO₃, and VO₂, whose ions really pair.", "With a U, an order of the d orbitals can distort a crystal far more than it really does."], "caution": "Some of these results are doubtful; see the notes after them.", "structure": {"cell": {"a": 7.579, "b": 7.636, "c": 10.8}, "sites": [["Cs", "4i", 0, 0, 0.2507], ["In", "2b", 0, 0.5, 0.5], ["Ti", "2d", 0.5, 0, 0.5], ["Cl", "4j", 0.5, 0, 0.273], ["Cl", "8n", 0.2245, 0.2733, 0]], "relaxed_in": "r²SCAN+U+rVV10 (U = 1.4 eV on Ti)", "starting_structure": "a calculated one from the Alexandria database"}, "values": {"refractive_index_at_long_wavelengths": 1.9, "electronic_permittivity": 3.62, "refractive_index_at_589_nm": 2.01, "refractive_index_at_589_nm_by_polarisation": {"along a": 2.01, "along b": 2.01, "along c": 2.0}, "abbe_number": null, "onset_of_direct_absorption_at_1_per_μm_eV": 2.6, "onset_above_band_gap_eV": 0.11, "onset_of_direct_absorption_at_10_per_μm_eV": 3.55, "direct_absorption_at_589_nm_per_μm": 0, "efficiency_of_an_ideal_solar_cell_0.5_μm_thick_by_direct_absorption_percent": 9.6}, "ground_state": {"method": "r²SCAN+U+rVV10", "program": "dft", "energy_above_hull_meV_per_atom": 35, "magnetic_order": "antiferromagnetic"}, "notes_on_the_results": {"notes": ["Every transition is moved up by 0.79 eV, which makes the least direct gap 2.52 eV, as in HSE06. The band gap in HSE06 is 2.49 eV, and without phonons nothing is absorbed between the two.", "The transition across r²SCAN+U+rVV10's least direct gap is weak: its Kane energy 2|p|²/m is 0.20 eV, as a mean over polarisations (0.00 along a, 0.25 along b and 0.35 along c). The first transition at that point whose mean Kane energy is 1 eV or more lies 0.90 eV higher.", "Some polarisation reaches 1 per μm at 2.56 eV, and at 2.71 eV all of them do, a spread of 0.16 eV. By axis, it is first reached at 2.71 eV along a, 2.59 eV along b and 2.56 eV along c.", "Up to 10 eV, the mean ε₂, smoothed by 0.1 eV, has 5 peaks, of which the lowest in energy and the most prominent are 0.57 at 2.8 eV, 3.2 at 3.8 eV, 3.4 at 4.4 eV and 2.5 at 5.9 eV.", "The mean index rises by 0.1467 from 656 to 486 nm, for an Abbe number of 6.9, which doesn't count, since the crystal absorbs at or near those wavelengths.", "Sunlight (AM1.5G) offers 6.3 mA/cm² above the band gap of 2.49 eV, of which a film 500 nm thick on a mirror, with no reflection at its front, absorbs 4.8. With only the radiative loss of a perfect absorber with that gap, a film's efficiency would be 9.6%.", "The order of its spins splits polarisations that the given structure makes alike, so the spread of the onsets is unsure, and the birefringence may owe something to that order.", "The remaining notes are on the crystal's structure and ground state.", "The crystal's structure is within 0.1 Å of space group Fm-3m.", "The crystal's relaxation began in space group Fm-3m with 10 atoms in the primitive cell, and didn't keep that symmetry.", "The spins lie 7.6 Å or more apart and hardly couple, so they would be paramagnetic at all but the lowest temperatures."]}, "run_times": {"this_property": ["HSE06 single point with band energies (20 atoms, 15 k-points, bands at 6 k-points, spin-polarised): 2.1 min on 16 vCPUs (Intel Xeon).", "r²SCAN+U+rVV10 single point with independent-particle optics (20 atoms, 64 k-points, 204 bands, k·p interpolation between the k-points, spin-polarised): 2.2 min on 16 vCPUs (Intel Xeon).", "r²SCAN+U+rVV10 single point with independent-particle optics (20 atoms, 64 k-points, 1 k-point for the optics, 49 empty bands, spin-polarised): 52 s on 16 vCPUs (Intel Xeon).", "Together these used 83 vCPU-minutes."]}}